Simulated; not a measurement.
{"formula": "AgNpTiO6", "space_group": "P-31c", "property": "orbital make-up of the electronic states", "method": {"name": "r²SCAN, with Löwdin's projections of the states", "program": "our DFT code", "known_error": "In our tests on 61 crystals, our DFT code and VASP agreed within 0.05 eV on a centre and 1 point on a share nine times in ten, but another choice of orbitals often changes a share by 10 to 60% of itself, and typically moves a centre by 0.1 eV, or by 0.3 for an early metal's d and 0.7 for a metal's p."}, "notes": ["Our DFT code projects the states on free atoms' orbitals, made orthogonal by Löwdin's method, and our own script averages over energy, so counts and shares are approximate.", "A shell's centre is the mean energy of the middle 80% of its filled states, over all its element's atoms, and its marks are the means around their 10% and 90% points. Its count includes its share of the bonds, so a formally empty shell has one too.", "What a shell has below the lowest energy that is counted, as in the 2s bands of N, O and F, is left out, so its count can be short.", "Energies are from the valence-band top, and states are counted down to −12 eV. A shell may have gaps between its marks, so its centre is a mean and needn't be a level. Weight in a distant band can pull a mark far out, and the centre too.", "In reality the 5f states of Np are much changed by spin–orbit coupling and by correlation, which are left out, so their figures are only a rough guide.", "The shares of the highest filled and the lowest empty state are means over any states that are degenerate with them. Those within 0.3 eV can differ, since a flatter band nearby can outweigh that state.", "The rest of the states lies in shells that aren't named, such as most elements' outer s, or in no orbital, as between the atoms. Most metals' empty p shells aren't projected on, so their neighbours' counts and shares take in part of that weight.", "The d shell of Np is wide enough to take in part of the neighbours' states, so its weight in the filled states can be too high.", "The remaining notes are on the crystal's structure and ground state.", "Where empty 5f levels set the gap, that in r²SCAN can be far narrower than a hybrid functional's, and we haven't tested it against measurement.", "With spin–orbit coupling a gap in r²SCAN is usually too narrow, so it needn't be nearer the real one than the gap without."], "structure": {"cell": {"a": 5.372, "c": 9.618}, "sites": [["Ag", "2b", 0, 0, 0], ["Np", "2c", "1/3", "2/3", 0.25], ["Ti", "2d", "2/3", "1/3", 0.25], ["O", "12i", 0.0073, 0.3761, 0.6415]], "relaxed_in": "r²SCAN", "starting_structure": "a calculated one from the Alexandria database"}, "values": {"filled_shells": {"Ag 4d": {"electrons_per_atom": 9.8, "centre_eV": -1.45, "lower_mark_eV": -3.5, "upper_mark_eV": -0.3}, "Np 6d": {"electrons_per_atom": 1.6, "centre_eV": -4.53, "lower_mark_eV": -5.3, "upper_mark_eV": -2.5}, "Np 5f": {"electrons_per_atom": 3.5, "centre_eV": -2.74, "lower_mark_eV": -4.4, "upper_mark_eV": -0.8}, "Ti 3d": {"electrons_per_atom": 1.9, "centre_eV": -3.76, "lower_mark_eV": -5.1, "upper_mark_eV": -1.1}, "O 2p": {"electrons_per_atom": 4.6, "centre_eV": -3.29, "lower_mark_eV": -5.0, "upper_mark_eV": -1.4}}, "shares_within_0.3_eV_of_the_valence_band_top_percent": {"Ag 4d": 53, "O 2p": 31, "Np 5f": 8, "Ti 3d": 3, "Np 6d": 1, "the rest": 3}, "shares_within_0.3_eV_of_the_conduction_band_bottom_percent": {"Np 5f": 91, "O 2p": 6, "Ag 4d": 2, "the rest": 1}, "shares_of_the_highest_filled_state_percent": {"Ag 4d": 48, "O 2p": 40, "Ti 3d": 4, "Np 5f": 3, "Np 6d": 1, "the rest": 5}, "shares_of_the_lowest_empty_state_percent": {"Np 5f": 95, "O 2p": 3, "Ag 4d": 1, "the rest": 1}}, "ground_state": {"method": "r²SCAN", "program": "our DFT code", "energy_above_hull_meV_per_atom": 74, "magnetic_order": "none"}, "run_times": {"this_property": ["Our DFT code, r²SCAN single point with density of states (18 atoms, 147 k-points, 864-point k-mesh for the density of states): 31 s on 16 vCPUs (Intel Xeon)."]}}